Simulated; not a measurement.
{"formula": "Cs3Rb3Zn2O5", "space_group": "Cm", "property": "Bader charges", "method": {"name": "r²SCAN, with Bader's analysis of the density", "program": "our DFT code", "known_error": "In our tests on over 100 crystals, our DFT code's and VASP's mean charges of an element differed by 0.01 e in the median, and by about 0.3 e at most, in perchlorates, where our DFT code's match a calculation with all the electrons."}, "notes": ["A Bader charge is not an oxidation state: in a salt it's usually smaller, and in an alloy it also counts how the atoms share the space.", "Our own script averages the atoms' charges, and gives any maximum of the density on a bond between two like atoms of a non-metal or metalloid to those atoms.", "The remaining notes are on the crystal's structure and ground state.", "The gap of an oxide of Zn, Cd, In or tetravalent Sn in r²SCAN is often half the real one."], "values": {"mean_charges_e": {"Cs": 0.78, "Rb": 0.8, "Zn": 1.06, "O": -1.37}, "mean_basin_volumes_Å3": {"Cs": 35.1, "Rb": 26.6, "Zn": 16.0, "O": 18.6}}, "structure": {"cell": {"a": 7.216, "b": 12.195, "c": 7.072, "beta": 94.92}, "sites": [["Cs", "2a", 0, 0, 0], ["Cs", "4b", 0.1504, 0.2595, 0.3262], ["Rb", "2a", 0.3002, 0, 0.6498], ["Rb", "4b", 0.1483, 0.2824, 0.8196], ["Zn", "2a", 0.448, 0, 0.1457], ["Zn", "2a", 0.8332, 0, 0.5257], ["O", "2a", 0.5907, 0, 0.3888], ["O", "4b", 0.3615, 0.1321, 0.0321], ["O", "4b", 0.4458, 0.3676, 0.6073]], "relaxed_in": "r²SCAN", "starting_structure": "a calculated one from the Open Quantum Materials Database"}, "ground_state": {"method": "r²SCAN", "program": "our DFT code", "energy_above_hull_meV_per_atom": 14, "magnetic_order": "none"}, "run_times": {"this_property": ["Our DFT code, r²SCAN single point with Bader charges (13 atoms, 120 k-points): 62 s on 4 vCPUs (Intel Xeon)."]}}